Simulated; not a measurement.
{"formula": "RbPt4O8", "space_group": "R-3m", "property": "electric field gradients and quadrupole couplings", "method": {"name": "r²SCAN", "program": "dft", "known_error": "In our tests on 74 crystals, none a known magnet or with a U, 83 quadrupole couplings lay typically 10% from the measured ones, but small ones can be far off, and in four salts with nearly degenerate d orbitals Fe's Mössbauer splittings were mostly 1.6 to 3 times too large."}, "notes": ["The gradients are for atoms at rest. Vzz is the tensor's principal value of largest size. A coupling is the size of eQVzz/h, for the isotope's tabulated quadrupole moment Q (Stone, IAEA, INDC(NDS)-0833, 2021). A site's number counts its element's sites in the structure's order.", "Spin–orbit coupling is left out, which can move the gradients at and beside Pt. In our tests it moved some heavy elements' by next to nothing, and Bi's in Bi₂Se₃ by over half.", "The gradients are those of the magnetic state, whose order, uneven filling of the orbitals or slight distortion can give a site a gradient or an asymmetry that the structure's symmetry forbids. Where it makes a site's atoms differ, the largest is given. An NQR line leaves out the hyperfine field of that order, which would split it.", "The remaining notes are on the crystal's structure and ground state.", "Without a U, r²SCAN can turn an insulating oxide or halide with moments into a metal.", "r²SCAN can give a metal moments that are too large, or that the real one lacks, and can choose the wrong order."], "caution": "Some of these results are doubtful; see the notes after them.", "values": {"sites": {"Rb": {"Vzz_1e21_V_per_m2": -3.36, "asymmetry": 0.0, "Vzz_axis": "along c", "isotope": "87Rb", "quadrupole_coupling_size_MHz": 10.8, "highest_NQR_line_MHz": 5.42}, "Pt1": {"Vzz_1e21_V_per_m2": null}, "Pt2": {"Vzz_1e21_V_per_m2": null}, "O1": {"Vzz_1e21_V_per_m2": -8.57, "asymmetry": 0.0, "isotope": "17O", "quadrupole_coupling_size_MHz": 5.3, "highest_NQR_line_MHz": 1.59}, "O2": {"Vzz_1e21_V_per_m2": -8.42, "asymmetry": 0.02, "isotope": "17O", "quadrupole_coupling_size_MHz": 5.21, "highest_NQR_line_MHz": 1.56}}}, "structure": {"cell": {"a": 6.31, "c": 19.77}, "sites": [["Rb", "3a", 0, 0, 0], ["Pt", "3b", 0, 0, 0.5], ["Pt", "9d", 0.5, 0, 0.5], ["O", "6c", 0, 0, 0.2124], ["O", "18h", 0.1693, 0.8307, 0.118]], "relaxed_in": "r²SCAN", "starting_structure": "a calculated one from the Alexandria database"}, "ground_state": {"method": "r²SCAN", "program": "dft", "energy_above_hull_meV_per_atom": 62, "magnetic_order": "ferromagnetic", "kind_of_order_is_decided_in_this_method": false}, "notes_on_the_results": {"notes": ["In 10²¹ V/m², Vzz comes out as −1.02 (asymmetry 0.00) at Pt1 and +4.98 (asymmetry 0.55) at Pt2. That isn't given as a value, since it's what is left of large parts that cancel, on which our codes have disagreed.", "At O1 and O2, a coarser mesh of k-points may change the gradient by up to a quarter, or by 0.04 × 10²¹ V/m² where it is small.", "The remaining notes are on the crystal's structure and ground state.", "The magnetic order is undecided, since the lowest states are too close to rank with confidence.", "The ground state's Fermi level lies about 0.1 eV above a gap of about 1.8 eV, with 1 electron between them for every 13 atoms."]}, "run_times": {"this_property": ["r²SCAN single point with electric field gradients, 2 runs (13 atoms, spin-polarised): 17 s (448 k-points) and 36 s (800 k-points) on 16 vCPUs (Intel Xeon)."]}}